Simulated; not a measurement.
{"formula": "AlSb", "space_group": "F-43m", "property": "band gap's change with temperature", "method": {"name": "the non-adiabatic theory of Allen, Heine and Cardona, with r²SCAN's electrons and harmonic phonons from displaced atoms in a supercell, and a learned potential's thermal expansion", "program": "VASP 6.6.1, with our DFT code for the Born charges, the electronic permittivity and the expansion's effect on the gap; UPET 0.3.1 for the learned potentials; phonopy 4.13.0 to test the phonons; and our own scripts for the force constants, the longest polar waves, Fröhlich's estimate and the expansion", "known_error": "In our tests on tetrahedral group IV, III–V and II–VI semiconductors, 12 slopes near 300 K were typically 12% off measurement, mostly too gentle, and 15 zero-point shifts 40% off (most against the values in Miglio et al., arXiv:2011.12765), mostly too large in size, but other crystals may err far more: in LiH the method missed nearly all of the gap's measured fall from 0 to 300 K."}, "notes": ["Each shift, and each change of the cell, is from the static crystal, whose atoms are at rest. A band edge's shift is positive upward in energy. The edges' wave vectors are the ground state's, and a real or warm crystal may order its valleys otherwise. Excitons, spin–orbit coupling and the phonons' anharmonicity are left out.", "The thermal expansion is by the quasi-harmonic approximation to first order, in the learned potential PET-OMAD, on a structure that the potential relaxed and DFT didn't. Its strains are put on the cell that is given, and DFT gives their effect on the gap.", "Such potentials' expansions are typically 10 to 20% off measurement, and sometimes far more.", "The phonons were calculated in one supercell, of 54 atoms and with one wave vector for its electrons, and interpolated to a mesh of 32×32×32, with a correction for longer polar waves.", "With Sb, spin–orbit coupling can change an edge and its shift.", "The vibrations are calculated without rVV10, in the cell that was relaxed with it.", "Fröhlich's binding, αħω, is what the field of the polar phonons alone would give a carrier at its band edge, and is only for comparison. Its mass is the square of the mean of √m over directions and over the edge's bands, a polar phonon's energy from the edge.", "A band edge's k is in the reciprocal vectors of the cell that is given.", "The gap at 300 K is the ground state's gap without spin–orbit coupling plus the shift, so it has that gap's error.", "The remaining notes are on the crystal's structure and ground state.", "The gap in r²SCAN+rVV10 is typically 20 to 30% too narrow, by our tests.", "With spin–orbit coupling a gap in r²SCAN+rVV10 is usually too narrow, so it needn't be nearer the real one than the gap without."], "values": {"slope_at_300_K_meV_per_K": -0.36, "zero_point_shift_meV": -49, "shift_at_300_K_meV": -128, "change_from_0_to_300_K_meV": -79, "band_gap_at_300_K_in_r²SCAN+rVV10_eV": 1.31, "by_vibrations_at_a_fixed_lattice": {"slope_at_300_K_meV_per_K": -0.37, "zero_point_shift_meV": -54, "shift_at_300_K_meV": -133}, "by_thermal_expansion": {"slope_at_300_K_meV_per_K": 0.01, "zero_point_shift_meV": 5, "shift_at_300_K_meV": 5}, "valence_edge_at_a_fixed_lattice": {"at": "Γ", "slope_at_300_K_meV_per_K": 0.19, "zero_point_shift_meV": 27, "shift_at_300_K_meV": 69}, "conduction_edge_at_a_fixed_lattice": {"at": "a point near k = (0.89, 0, 0)", "slope_at_300_K_meV_per_K": -0.17, "zero_point_shift_meV": -27, "shift_at_300_K_meV": -64}, "frohlich_coupling": {"hole": 0.13, "electron": 0.12}, "frohlich_binding_meV": {"hole": 5, "electron": 5}, "frohlich_mass_m_e": {"hole": 0.43, "electron": 0.37}, "mean_electronic_permittivity": 10.2, "mean_static_permittivity": 11.4, "mean_polar_phonon_meV": 42, "mean_phonon_meV": 25, "rms_displacement_along_one_axis_pm": {"Al": {"0 K": 5.4, "300 K": 10.6}, "Sb": {"0 K": 4.0, "300 K": 10.0}}, "volume_change_in_a_learned_potential_percent": {"0 K": 0.37, "300 K": 0.38}}, "measured": ["The measured band gap is 1.68 eV, at 27 K, taken here to be of the form with space group F-43m (quoted by Camargo-Martínez and Baquero, arXiv:1206.3780, 2012).", "A measured gap includes the effects of vibrations and of spin–orbit coupling, which usually narrow it, and an optical one is lower again by the exciton's binding. Where the gap is indirect, a value that isn't said to be direct or indirect may be the lowest direct gap.", "Measured: band gap 1.62 eV (zincblende).", "Measured: band gap 1.6 eV (zincblende, 0 K).", "Measured: electronic permittivity 10.2 (cubic).", "Measured: electronic permittivity 10.24 (zincblende, from refractive index).", "Measured: static permittivity 11 (300 K).", "Measured: static permittivity 11.21 (300 K, from infrared measurement).", "Measured: static permittivity 12.04."], "structure": {"cell": {"a": 6.159}, "sites": [["Al", "4a", 0, 0, 0], ["Sb", "4c", 0.25, 0.25, 0.25]], "relaxed_in": "r²SCAN+rVV10", "starting_structure": "a measured one from the Crystallography Open Database"}, "ground_state": {"method": "r²SCAN+rVV10", "program": "our DFT code", "energy_above_hull_meV_per_atom": 0, "band_gap_eV": 1.44, "band_gap_with_spin_orbit_eV": 1.23, "magnetic_order": "none"}, "notes_on_the_results": {"notes": ["A second learned potential, PET-MAD, gives its own expansion, likewise of a structure that it relaxed, which moves the gap by +5 meV at 0 K and +6 meV at 300 K, with a slope of +0.012 meV/K.", "Halving that mesh moves the shifts at 0 and 300 K by 1 and 0 meV, and the slope by 0.01 meV/K.", "In VASP's runs for the vibrations, the gap between the wave vectors of the ground state's edges is 1.47 eV before any shift."]}, "run_times": {"this_property": ["Our DFT code, r²SCAN single point (2 atoms, 6×6×6 k-mesh): 1 s on 4 vCPUs (Intel Xeon).", "Our DFT code, r²SCAN DFPT permittivity and Born charges with their ground state (2 atoms, 6×6×6 k-mesh, 8×8×8 k-mesh for the field's response in a reduced basis): 19 s on 4 vCPUs (Intel Xeon).", "The learned potential PET-OMAD, relaxation, and quasi-harmonic phonons in supercells (2-atom unit cell): 24 s on 4 vCPUs (AMD EPYC).", "Our DFT code, r²SCAN+rVV10 single point, 7 runs (2 atoms, 9×9×9 k-mesh): 2 s each on 4 vCPUs (Intel Xeon), summing to 14 s.", "Our DFT code, r²SCAN+rVV10 single point with band energies, 8 runs (2 atoms, 6×6×6 k-mesh): from 2 s (bands at 33 k-points) to 2 s (bands at 3 k-points) on 4 vCPUs (Intel Xeon), summing to 16 s.", "The learned potential PET-MAD, relaxation, and quasi-harmonic phonons in supercells (2-atom unit cell): 39 s on 4 vCPUs (AMD EPYC)."]}}